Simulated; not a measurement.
{"formula": "MnNb2O6", "space_group": "Pbcn", "property": "the electronic and static permittivities, Born charges and optical vibrations at Γ", "method": {"name": "the dielectric response, starting from the crystal as relaxed in BLYP", "program": "our DFT code", "run_in": "BLYP", "as_run": ["Our DFT code calculated the response to a field and the vibrations at Γ by perturbation theory in BLYP, for the relaxed crystal, in its magnetic order."], "by_quantity": ["birefringence: BLYP, of the electrons alone, at long wavelengths; in size", "refractive index: BLYP, of the electrons alone, at long wavelengths"], "in_general": "Perturbation theory gives the electronic permittivity and, except in most magnets, the Born charges. Where it can't take the ground state's functional, another stands in. Harmonic vibrations give the ions' part. Against measurements, r²SCAN's electronic permittivity was typically 5% off (HSE06's 2%), at worst 31% high or 66% low, and the top frequency 3%. Across 120 crystals, r²SCAN's static permittivity was typically 4% off below 20, and 21% above. Our DFT code gives the electrons' response and force constants. A repeat uses VASP. Our own scripts take slopes where runs give only forces or Berry phases, impose symmetry and sum rules, find the modes, and apply Gonze and Lee's formulas."}, "notes": ["Our DFT code calculated the response to a field and the vibrations at Γ by perturbation theory in BLYP, for the relaxed crystal, in its magnetic order."], "values": {"electronic_permittivity": 6.68, "static_permittivity": 30.2, "refractive_index": 2.586, "birefringence": 0.152, "lowest_optical_vibration_at_Γ_in_cm⁻¹": 60, "highest_vibration_at_Γ_without_the_longitudinal_shift_in_cm⁻¹": 775, "highest_vibration_at_Γ_with_the_longitudinal_shift_in_cm⁻¹": 779}, "structure": {"cell": {"a": 14.561, "b": 5.904, "c": 5.155}, "sites": [["Mn", "4c", 0, 0.1693, 0.25], ["Nb", "8d", 0.1617, 0.3212, 0.7572], ["O", "8d", 0.0805, 0.1223, 0.9066], ["O", "8d", 0.0983, 0.396, 0.4371], ["O", "8d", 0.2447, 0.3694, 0.0883]], "relaxed_in": "BLYP", "starting_structure": "a measured one from the Crystallography Open Database"}, "notes_on_the_results": {"notes": ["Electronic permittivity ε∞, with the ions held: 6.98 along a, 6.20 along b and 6.88 along c, with a mean of 6.68. Well below the gap and above the vibrations, the mean gives a refractive index of 2.586, and the birefringence is 0.152.", "Born charges in e, as means over directions: Mn +2.88 (principal values +2.67, +2.69 and +3.29), Nb +6.24 (principal values +5.12, +6.33 and +7.26), O1 −2.22 (principal values −4.01, −1.55 and −1.10), O2 −2.55 (principal values −4.28, −2.27 and −1.11), O3 −2.91 (principal values −5.30, −2.46 and −0.96).", "Static permittivity, with the ions free and the cell held: 25.3 along a, 26.2 along b and 39.3 along c, with a mean of 30.2. Of the 23.6 that the ions add to the mean, 7.38 comes from the vibration at 199 cm⁻¹ (kinetic energy 65% O, 19% Mn and 16% Nb), 2.64 from that at 202 cm⁻¹ (89% O) and 2.20 from that at 162 cm⁻¹ (51% Mn, 30% Nb and 19% O). The lowest vibration that adds 0.1 or more is at 145 cm⁻¹ (55% Mn, 29% Nb and 16% O), and adds 0.18. The polar vibrations' mean frequency, weighted by what each adds and taken over inverse squares, is 209 cm⁻¹.", "Optical vibrations at Γ, without the longitudinal shift, run from 60 to 775 cm⁻¹, and number 105. The lowest one's kinetic energy is 70% Nb and 29% O, and the highest one's 83% O and 17% Nb. With the field that a long polar wave brings, the highest frequency in any direction is 779 cm⁻¹."]}, "run_times": {"this_calculation": ["Our DFT code, BLYP DFPT Γ-point phonons, permittivity and Born charges with their ground state (36 atoms, 40 k-points, 160-point k-mesh for the field's response in a reduced basis, spin-polarised): 1.7 h on 16 vCPUs (Intel Xeon)."]}}